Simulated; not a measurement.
{"formula": "CdSe", "space_group": "P6_3mc", "property": "point defect", "of": {"defect": "F on Se's site", "site": ["Se", "2b", "1/3", "2/3", 0.4379]}, "method": {"name": "r²SCAN+rVV10 supercell at one k-point, searched from several starting structures in PBEsol, corrected for its size, and set against HSE06's band edges", "program": "VASP 6.6.1, with our DFT code for the band edges and the permittivity, and pydefect 0.10.1 for the correction", "known_error": "Twenty donors' levels were 0.15 eV from measured ones on average, but the seven deeper than 0.1 eV were 0.4 off and the worst 1.4; formation energies were 0.5 eV off for Schottky and Frenkel pairs, nearly all in halides, and a like calculation of neutral oxygen vacancies was 0.8 eV off."}, "notes": ["Charges from +1 to −1 were calculated, in a supercell of 56 atoms whose images lie 11.4 Å apart. There, at one mean-value k-point, away from Γ, VASP relaxed eleven defect structures with PBEsol, and then, with r²SCAN+rVV10, the best at each charge that the defect held. A relaxation stops, often at its first step in the second functional, once it is predicted to gain under 4 meV more in the first or 8 meV in the second, and that gain is counted. One that runs out of steps may have up to 50 meV left. The size correction (after Kumagai and Oba) uses a static permittivity of 9.7 to 9.9 by axis. Of two sites it is on the one that is lowest at a charge of +1, by 0.05 eV in PBEsol. Its other charges were started only there, and on another site its levels may differ.", "Only the nearest neighbours are listed, so longer bonds may be left out.", "The remaining notes are on the crystal's structure and ground state.", "A crystal with this formula and space group has been made, but this one began from another, predicted structure, and needn't have the same arrangement of atoms."], "caution": "The crystal's structure or ground state is in some doubt; see the notes after the results.", "values": {"host_band_gap_eV": 1.55, "stable_charges": [1, 0], "transition_levels": [{"charges": "+1/0", "above_valence_band_eV": 1.54, "below_conduction_band_eV": 0.02, "kind": "shallow donor"}], "formation_energy_with_fermi_level_at_valence_band_top_eV": {"+1": -0.13, "0": 1.4, "-1": 3.06}, "formation_energy_with_fermi_level_in_mid_gap_eV": 0.64, "growth_for_these_energies": {"favours_the_defect": "most", "chemical_potentials_from_elements_at_0_K_eV": {"F": -3.79, "Se": -1.45}, "in_equilibrium_with": ["elemental Cd", "solid CdF₂ from the Materials Project"]}}, "structure": {"cell": {"a": 4.316, "c": 14.081}, "sites": [["Cd", "2a", 0, 0, 0], ["Cd", "2b", "1/3", "2/3", 0.2501], ["Se", "2a", 0, 0, 0.1877], ["Se", "2b", "1/3", "2/3", 0.4379]], "relaxed_in": "r²SCAN+rVV10", "starting_structure": "a calculated one from the Open Quantum Materials Database"}, "ground_state": {"method": "r²SCAN+rVV10", "program": "our DFT code", "energy_above_hull_meV_per_atom": 0, "magnetic_order": "none"}, "notes_on_the_results": {"notes": ["Aligned by the mean electrostatic potential, HSE06's valence-band top lies 0.27 eV below r²SCAN+rVV10's, and its conduction-band bottom 0.24 eV above r²SCAN+rVV10's, whose gap is 1.04 eV with the supercell's settings. Unless it is said below, a deep level stays put while those edges move, so its depth changes by that edge's shift.", "The level (+1/0) is shallow: no deeper state of its electron was found by a search that began in PBEsol, and a hydrogen-like model with a calculated band mass of 0.11 free-electron masses binds it by roughly 0.016 eV. No negative state was found to be stable in the gap (though the crossing (+1/−1) lies only 0.05 eV inside the conduction band).", "At a charge of +1, it has 3 Cd at 2.35 to 2.38 Å, where Se had 4 Cd at 2.64 Å (of which 1 Cd is now 3.79 Å away), and lies 0.6 Å off the site.", "At a charge of −1 it or the atoms near it can rearrange, but the best such structure that was found misses being stable by 0.11 eV where it comes nearest: it has 3 Cd at 2.22 to 2.64 Å, where Se had 4 Cd at 2.64 Å (of which 1 Cd is now 3.11 Å away), and lies 1.2 Å off the site, and 2 Cd atoms have moved 0.7 to 0.8 Å towards the defect's site.", "F₂ is taken as no richer than at 1000 K and 1 bar, and all else is at 0 K. With the Fermi level less than 0.13 eV above the valence-band top its energy is below zero, so it would form until it had pushed the Fermi level back.", "The remaining notes are on the crystal's structure and ground state.", "At its size, the gap in r²SCAN+rVV10 is typically 20 to 40% too narrow, by our tests, and can be under half the real one."]}, "run_times": {"this_property": ["Our DFT code, r²SCAN single point, 2 runs (8 atoms): 8 s (54 k-points) and 14 s (243 k-points) on 4 vCPUs (AMD EPYC).", "Our DFT code, r²SCAN single point with band energies, 3 runs (8 atoms): from 9 s (54 k-points, bands at 3 k-points) to 13 s (54 k-points, bands at 46 k-points) on 4 vCPUs (AMD EPYC), summing to 34 s.", "Our DFT code, HSE06 single point (8 atoms, 98 k-points): 45 s on 16 vCPUs (AMD EPYC).", "Our DFT code, r²SCAN DFPT Γ-point phonons, permittivity and Born charges with their ground state (8 atoms, 147 k-points, 400-point k-mesh for the density and further k-points of its own for the field's response): 86 s on 16 vCPUs (AMD EPYC).", "pydefect, finite-size charge corrections, 10 runs: 2 to 3 s each on 4 vCPUs, summing to 22 s.", "Its runs, timed or not, include those on the perfect crystal, and any on an element, but not those behind its hull of competing phases."]}}